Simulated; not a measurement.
{"formula": "BaCu2BSe4", "space_group": "I-42m", "property": "electric field gradients and quadrupole couplings", "method": {"name": "r²SCAN", "program": "dft", "known_error": "In our tests on 74 crystals, 83 quadrupole couplings of various elements lay typically 10% from the measured ones, and within 25% four times in five, though small ones can be far off."}, "notes": ["The gradients are for atoms at rest. Vzz is the tensor's principal value of largest size. A coupling is the size of eQVzz/h, for the isotope's tabulated quadrupole moment Q (Stone, IAEA, INDC(NDS)-0833, 2021)."], "caution": "Some of these results are doubtful; see the notes after them.", "values": {"sites": {"Ba": {"Vzz_1e21_V_per_m2": 1.69, "asymmetry": 0.0, "isotope": "137Ba", "quadrupole_coupling_size_MHz": 9.65, "highest_NQR_line_MHz": 4.82}, "Cu": {"Vzz_1e21_V_per_m2": 0.68, "asymmetry": 0.0, "Vzz_axis": "along c", "isotope": "63Cu", "quadrupole_coupling_size_MHz": 3.64, "highest_NQR_line_MHz": 1.82}, "B": {"Vzz_1e21_V_per_m2": 0.12, "asymmetry": 0.0, "isotope": "11B", "quadrupole_coupling_size_MHz": 0.122, "highest_NQR_line_MHz": 0.061}, "Se": {"Vzz_1e21_V_per_m2": -26.1, "asymmetry": 0.27}}}, "structure": {"cell": {"a": 6.494, "c": 8.193}, "sites": [["Ba", "2a", 0, 0, 0], ["Cu", "4d", 0, 0.5, 0.25], ["B", "2b", 0, 0, 0.5], ["Se", "8i", 0.1829, 0.1829, 0.3535]], "relaxed_in": "r²SCAN", "starting_structure": "a calculated one from the Alexandria database"}, "ground_state": {"method": "r²SCAN", "program": "dft", "energy_above_hull_meV_per_atom": 70, "magnetic_order": "none"}, "notes_on_the_results": {"notes": ["By Löwdin's projections, Cu's d orbitals hold 9.74 electrons, and dxy + dx²−y² − (dxz + dyz)/2 − dz² is −0.13, with z along the axis of Vzz. These counts move charge from anions to cations, so they compare only between sites with like neighbours, and to about 0.03 electron. A positive imbalance makes Vzz more positive, but uneven p orbitals, which aren't counted, often outweigh it.", "At Ba, B and Se, a coarser mesh of k-points may change the gradient by up to a quarter, or by 0.04 × 10²¹ V/m² where it is small."]}, "run_times": {"this_property": ["r²SCAN single point with electric field gradients (8 atoms, 2,400 k-points): 24 s on 16 vCPUs (AMD EPYC).", "r²SCAN single point with electric field gradients (8 atoms, 1,152 k-points): 51 s on 4 vCPUs (AMD EPYC).", "r²SCAN single point (8 atoms, 8×8×8 k-mesh): 36 s on 4 vCPUs (AMD EPYC).", "Together these used 12 vCPU-minutes."]}}